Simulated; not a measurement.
{"formula": "BaSr2CaS4", "space_group": "P2/m", "property": "effective masses", "method": {"name": "r²SCAN+rVV10 without spin–orbit coupling or phonons, as the bare bands' conductivity masses, averaged over each edge's carriers at 300 K", "program": "The DFT code and BoltzTraP2 26.3.1", "known_error": "In our tests against HSE06 with spin–orbit coupling, r²SCAN's mean masses were 8% off for the electrons of 12 semiconductors and 13% off for the holes of nine, which were mostly too light."}, "notes": ["A carrier's mass is the harmonic mean over directions.", "The distance to the next band is the least at one k-point, among the states within 0.1 eV of the edge.", "The remaining notes are on the crystal's structure and ground state.", "The gap in r²SCAN+rVV10 is typically 20 to 30% too narrow, by our tests."], "values": {"electron_mass_mₑ": 0.45, "electron_masses_by_direction_mₑ": {"along b": 0.44, "along [101]": 0.44, "along [10−1]": 0.47}, "electron_density_of_states_mass_mₑ": 0.93, "effective_density_of_conduction_states_at_300_K_per_cm3": 2.2e+19, "conduction_bottom_at": "Γ", "distance_to_the_next_conduction_band_eV": 0.01, "hole_mass_mₑ": 0.96, "hole_masses_by_direction_mₑ": {"along b": 0.86, "at 2° from [101]": 0.88, "at 2° from [10−1]": 1.2}, "hole_density_of_states_mass_mₑ": 1.5, "effective_density_of_valence_states_at_300_K_per_cm3": 4.5e+19, "valence_top_at": "Γ", "distance_to_the_next_valence_band_eV": 0.0}, "structure": {"cell": {"a": 7.394, "b": 4.269, "c": 7.409, "beta": 109.41}, "sites": [["Ba", "1a", 0, 0, 0], ["Sr", "1e", 0.5, 0.5, 0], ["Sr", "1g", 0.5, 0, 0.5], ["Ca", "1f", 0, 0.5, 0.5], ["S", "2m", 0.2464, 0, 0.737], ["S", "2n", 0.2554, 0.5, 0.2647]], "relaxed_in": "r²SCAN+rVV10", "starting_structure": "a calculated one from the Alexandria database"}, "ground_state": {"method": "r²SCAN+rVV10", "program": "dft", "energy_above_hull_meV_per_atom": 47, "magnetic_order": "none"}, "run_times": {"this_property": ["r²SCAN+rVV10 single point with band energies, 2 runs (8 atoms, 48 k-points): 9 s (bands at 9 k-points) and 13 s (bands at 72 k-points) on 4 vCPUs (AMD EPYC).", "r²SCAN+rVV10 single point with band energies, 4 runs (8 atoms, 48 k-points): from 8 s (bands at 291 k-points) to 10 s (bands at 320 k-points) on 16 vCPUs (AMD EPYC), summing to 37 s.", "BoltzTraP2, band interpolation and Boltzmann transport (8 atoms, 5 bands, 596 irreducible k-points): 28 s on 4 vCPUs (AMD EPYC).", "Together these used 13 vCPU-minutes."]}}